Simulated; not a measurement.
{"formula": "Np2CmO6", "space_group": "P-3m1", "property": "magnetic ground state among collinear orders", "method": {"name": "r²SCAN", "program": "dft", "known_error": "On compounds of Ce, Yb and the actinides in our tests, it told rightly whether a magnet has a net moment or is an antiferromagnet in 29 of 41, and gave moments to 30 of 43 that have no magnetic order."}, "notes": ["The moments are spins alone, and a site's is that within a sphere whose radius is about 0.4 of its atom's shortest bond.", "A label such as O2 counts that element's sites, in the structure's order.", "The values with spin–orbit coupling rest on a further run, with no atom moved and the spins started along c. All the others leave it out. A small change in an actinide's spin doesn't show that the coupling matters little.", "The polarisation is averaged over about 0.1 eV.", "Nearly all the compounds of Cm from which the hull is built are copies of like elements' compounds, so a missing competing phase is likelier than usual.", "A partly filled 5f shell has several states in r²SCAN, and a calculation can end in one that is up to 0.1 eV per atom above the lowest, with another gap and another ranking of the magnetic orders.", "The moments on neptunium are the spins alone, without the orbital moment, which opposes the spin and is usually as large or larger. The real moments on neptunium, and their order, may be quite different, or they may vanish.", "r²SCAN can give a metal moments that are too large, or that the real one lacks, and can choose the wrong order."], "caution": "Some of these results are doubtful; see the notes after them.", "structure": {"cell": {"a": 3.884, "c": 9.173}, "sites": [["Np", "2d", "1/3", "2/3", 0.3347], ["Cm", "1a", 0, 0, 0], ["O", "2c", 0, 0, 0.2695], ["O", "2d", "1/3", "2/3", 0.1002], ["O", "2d", "1/3", "2/3", 0.5789]], "relaxed_in": "r²SCAN", "starting_structure": "a guess, made by putting other elements into another crystal's structure, with its cell estimated from like compounds, by learned potentials and a fit to DFT's volumes"}, "values": {"magnetic_order": "ferromagnetic", "kind_of_order_is_decided_in_this_method": false, "net_moment_μB_per_formula_unit": 12.0, "magnetisation_T": 1.17, "site_moments_μB": {"Np": 2.24, "Cm": 6.43, "O2": -0.04, "O3": -0.05}, "spin_polarisation_at_fermi_level_percent": 100, "whole_band_gap_of_the_insulating_spin_eV": 3.44, "with_spin_orbit": {"sizes_of_spin_moments_μB": {"Np": 2.12, "Cm": 6.23}, "net_spin_moment_μB_per_formula_unit": 11.6}, "without_it_on_the_same_k_points": {"sizes_of_spin_moments_μB": {"Np": 2.24, "Cm": 6.43}, "net_spin_moment_μB_per_formula_unit": 12.0}, "list_of_orders": [{"order": "parallel spins", "energy_meV_per_magnetic_atom": 0}, {"order": "parallel spins on Cm with Np opposed", "energy_meV_per_magnetic_atom": 15.8}, {"order": "spins opposed in none of the Cm–Cm pairs at 3.86 Å and all at 9.17 Å", "energy_meV_per_magnetic_atom": 22}, {"order": "spins opposed in all of the Cm–Cm pairs at 3.86 Å and all at 9.17 Å", "energy_meV_per_magnetic_atom": 29}]}, "ground_state": {"method": "r²SCAN", "program": "dft", "energy_above_hull_meV_per_atom": 21}, "notes_on_the_results": {"notes": ["By their coarse meshes of k-points, the list's energies can be several meV off.", "The magnetic order is undecided, since the lowest states are too close to rank with confidence. One of them has opposed spins and no net moment, and the values are for another.", "This is the lowest state found from 19 collinear starts. The list's distances and energies, per Np or Cm atom, are from rougher runs with fewer k-points, on one structure close to the final one. With the two compared states relaxed and with the full k-points, the best other state (spins opposed in 1/4 of the pairs at 3.86 Å and half at 9.17 Å) lies 1.6 meV per Np or Cm atom higher. The best other state turns over less often than the simplest orders do, as with two layers up and two down, or unevenly, as with one spin in four. Against parallel spins, the lowest of the simplest lies at +21 meV per Np or Cm atom with the full k-points. The list leaves out further states, from +35 up.", "Parallel spins gain 12.9 meV per Np or Cm atom on leaving the crystal's symmetry, under which the electrons share a degenerate level's orbitals equally. That comes from filling some of those orbitals rather than others, together with the distortion, and mostly from the filling if the atoms hardly move.", "A distortion to a lower symmetry strains the crystal by up to 1.5% and shifts atoms by up to 0.02 Å, which is averaged out in the structure that is given. Before that averaging, Np has 8 O at 2.15 to 2.40 Å.", "It is a half-metal, with its gap in the minority spin. r²SCAN puts the filled 5f levels of neptunium too high and the empty ones too low, which can close a gap, and then makes its magnetic order and spin polarisation unreliable. Such salts are usually insulators, so the real crystal may well have a gap.", "Spin–orbit coupling takes the ground state's density of states at the Fermi level from 0.60 to 0.77 per eV per atom. So large a change may come from a sharp peak, and is then unreliable."]}}